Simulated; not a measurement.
{"formula": "ZnTe", "space_group": "F-43m", "property": "the gap and the moments in a hybrid functional", "method": {"name": "a hybrid functional, starting from the crystal as relaxed in r²SCAN+rVV10", "program": "dft", "settings": {"hybrid": "r2SCAN0"}, "run_in": "r²SCAN0", "as_run": ["The DFT code calculated the crystal as relaxed in r²SCAN+rVV10, with no atom moved, in r²SCAN0, which has 25% exact exchange at every range, with the rest of exchange and correlation from r²SCAN."], "in_general": "Bands and any moments are made self-consistent in the hybrid from the ground state's magnetic order, with atoms held and without spin–orbit coupling. The less a crystal screens, the more exact exchange it needs. In our tests against 125 nonmagnetic solids' measured gaps, HSE06 was mostly nearer where PBE0 gave under 5 eV, which averaged 0.5 too wide. PBE0 was nearer above. Beyond 6.5 eV both fell short. The DFT code gives the levels and the moments, and our own scripts find the band edges among them.", "caveats": ["Spin–orbit coupling, which is left out, may narrow this gap. In our tests on 257 tellurides, pooled over methods from PBE and r²SCAN to hybrids and G₀W₀, it took 0.2 eV off the gap in the median, and up to 0.6."]}, "notes": ["The DFT code calculated the crystal as relaxed in r²SCAN+rVV10, with no atom moved, in r²SCAN0, which has 25% exact exchange at every range, with the rest of exchange and correlation from r²SCAN."], "structure": {"cell": {"a": 6.082}, "sites": [["Zn", "4a", 0, 0, 0], ["Te", "4c", 0.25, 0.25, 0.25]], "relaxed_in": "r²SCAN+rVV10", "starting_structure": "a measured one from the Crystallography Open Database"}, "values": {"band_gap_by_r²SCAN0_in_eV": 3.29}, "notes_on_the_results": {"notes": ["Band gap (r²SCAN0): 3.29 eV, direct, at Γ. Spin–orbit coupling, which is left out, may narrow this gap. In our tests on 257 tellurides, pooled over methods from PBE and r²SCAN to hybrids and G₀W₀, it took 0.2 eV off the gap in the median, and up to 0.6. r²SCAN+rVV10's own gap is 1.83 eV, and direct."]}, "run_times": {"this_calculation": ["r²SCAN0 single point with band energies (2 atoms, 6×6×6 k-mesh, bands at 3 k-points): 31 s on 16 vCPUs (Intel Xeon)."]}}